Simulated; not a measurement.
{"title": "H₂O breaking the Ge–Ge back bond of (*Ge)₃Ge(OH), with NH₃ as the proton's relay, on Ge(111), with one H on each top Ge atom", "sort": "cleavage of a back bond", "process": "chemical etching, by neutral molecules or atoms in a vacuum, with no ions, light or solvent", "equation": "(*Ge)₃Ge(OH) + H₂O(g) + NH₃(g) → (*Ge)₂Ge(OH)₂ + *GeH + NH₃(g)", "notation": "A star marks an atom that is bound to the rest of the solid, a dot a dangling bond, and (g) one molecule or atom in the gas.", "surface": "Ge(111), with one H on each top Ge atom. On the reacting Ge atom, OH took the place of H.", "molecules": ["H₂O, water", "NH₃, ammonia"], "series": [{"series": "A molecule breaks one of a surface atom's bonds (the etchant: H₂O; the surface: Ge(111), with one H on each top Ge atom; the site: 1; the bond: to *Ge (a back bond); the atom's end groups: (OH); the atom's bonds to the solid: 3)", "what_changes": "the proton's relay", "here": "NH₃"}, {"series": "A molecule breaks one of a surface atom's bonds (the etchant: H₂O; the proton's relay: NH₃; the atom's end groups: (OH); the atom's bonds to the solid: 3; the kind of bond: one to the solid)", "what_changes": "the surface and its site, and where an atom has unlike bonds the one that breaks", "here": "Ge(111), with one H on each top Ge atom; site 1; (*Ge)₃Ge(OH); bond to *Ge (a back bond)"}, {"series": "A molecule breaks one of a surface atom's bonds (the etchant: H₂O; the proton's relay: NH₃; the surface: Ge(111), with one H on each top Ge atom; the site: 1; the atom's end groups at first: (OH); the kind of bond: one to the solid; the earlier steps' gas: H₂O)", "what_changes": "the number of earlier steps on that atom", "here": "0, (*Ge)₃Ge(OH), bond to *Ge (a back bond)"}], "method": {"slab": "The slab was cut from the bulk crystal, with 3 bilayers and an H-capped back. The lowest bilayer and its H are held. For this record DFT relaxed all but the 27 held atoms of the slab's 73 (Ge₅₄H₁₈O), in a periodic cell of 12.00 by 12.00 Å at 120° (1.25 nm²) that is 27.5 Å high. The cell's sides and the held atoms' places were set beforehand, with our DFT code, another plane-wave PAW code.", "dft": "Plane-wave PAW DFT in VASP 6.6.1, with a cutoff of 500 eV, a 2×2 mesh of k-points shifted from Γ by 0.5 and 0.5 of a step, Gaussian smearing of 0.01 eV and a dipole correction. Each gas is one molecule in a box, at the same cutoff. The PAW datasets are VASP's Ge_GW, Ge_d, H_GW, N_GW_new and O_GW_new, whose projectors are applied in real space on slabs. Of an element's two, the one with the d shell as valence is for its atoms in the bonds that the search named, those that leave, those bound to N, O or F before the step, and a gas's. Structures were converged on r²SCAN+rVV10's own forces, to 0.045 eV/Å unless a doubt says otherwise, by our optimiser, in which a learned potential only chooses the next point. Each energy is then a single point from a fresh start, with its total moment held at a whole number. Where a closed shell on a slab had orbitals that polarise easily, or a narrow gap, a start with opposed moments was tried too, and a triplet if that won, if the gap was narrow or, in r²SCAN+rVV10, if one atom had filled and empty levels close together. A molecule with a small gap was tried at other total moments. Other methods began from r²SCAN+rVV10's moments, and on a slab kept an open shell's total. The lowest state is given, and that search can miss a lower one. The values in HSE06-D3(BJ), rev-vdW-DF2 and RPBE are such single points on r²SCAN+rVV10's structures, and not those methods' own minima or saddles. RPBE has no dispersion term, so can put a state that dispersion binds, as it does a large adsorbed molecule, far too high. Short launches in RPBE start each run, seed its spins, and print the charges of r²SCAN+rVV10's orbitals, which they then hold still. Their energies and forces, of which VASP can warn, aren't used. HSE06's exact exchange is on VASP's coarser grid (PRECFOCK = Fast), which by an estimate puts about 1% of such cases off by 0.02 to 0.05 eV, or over 10% of a small value.", "search": "Paths were searched with the potential PET-MAD (PET-MAD-S 1.6, learned from r²SCAN without spin), with D3(BJ) added. From 3 choices of reacting atoms it relaxed 298 poses with the bonds half made, tried to climb from 16 of them to saddles, and drove the bonds from 78 other starts, and found 3 paths, repeats included. One of the lowest paths was then tried in DFT. Each saddle has a negative curvature in DFT, and was followed down on both sides. A lower path, or another reaction altogether, may exist. Any barrier between the gas and the path's start wasn't searched for in DFT. Beside those counts, a second search from 30 new starts, with another learned potential, offered DFT no further path. The lowest product was also sought by a second search, from new starts. Adsorbed forms were then sought again, by 234 relaxations on PET-MAD, this time also keeping those in which a proton passes to a base. DFT relaxed none of the new forms.", "clusters": "A value “on a cluster” is the slab's in HSE06-D3(BJ), plus the named method's less HSE06-D3(BJ)'s on H21Ge7NO2, which is cut from each structure around the reacting atoms, with H on its 13 cut bonds. A gas is its own cluster. Those runs are PySCF's, all-electron and scalar-relativistic (X2C), with density fitting and no counterpoise correction. The functionals are in x2c-TZVPPall with added diffuse functions, and the VV10 and rVV10 terms are evaluated on densities that were converged without them. Whatever the cluster leaves out, such as most of a molecule's binding by dispersion, stays the hybrid's. As a test of the cut, the change from r²SCAN+rVV10 to HSE06-D3(BJ) in the barrier differs by 0.01 eV between cluster and slab, or 0% of that value. In six steps of deposition, ωB97M-V's values on a cluster lay a mean 0.07 eV (6%) from its values on the whole slab in our DFT code, mostly binding more, and 0.19 eV (25%) for one adsorption.", "zero_point_terms": "They are harmonic, from the vibrations of 18 atoms at and around the reacting bonds, with all the others held. DFT's are from central differences of 0.03 Å, which soften the turning of an X–H, so that a free H₂'s or HF's reads up to about 200i cm⁻¹. "}, "known_errors": ["Where 17 saddles from the same search were set against experiments, mostly for small molecules on silicon and metals, r²SCAN+rVV10's energy from the gas was off by 0.38 eV on average (70% of their mean size), and too low in 16. Against seven measured activation energies of eliminations from silanes, halodisilanes and germanes in the gas, r²SCAN+rVV10 with zero-point terms was off by 0.18 eV on average (8%), and missed our mark on the changes between like reactions (0.28 eV off, or about 100% of their mean size). On those molecules ωB97M-V (7%) and CCSD(T) (5%) met our marks. The highest step of one atom's removal didn't predict the measured activation energies of eight whole etches of Si and SiO₂, and missed our mark. Three of those, all by halogens or their atoms, had a stage for which no path to a stable product was found, and the other five were off by 0.8 eV on average (about 80%). These checks, and any counts of repeated searches, are from calculations in our DFT code, another code. The quickest 26 of 28 steps that were searched afresh in both codes had the same sort of outcome, though in one a search found only a part of the path. Their r²SCAN+rVV10 barriers and other energies differed by a mean 0.018 eV (under 2%), and by at most 0.05 eV but for two reaction energies (0.13 and 0.28 eV), whose searches probably found different products. The other 2 weren't compared.", "In a random 44 steps with a whole barrier, a harder search from another seed moved that by a mean 0.04 eV (3%), and lowered no highest saddle by over 0.05 eV, but in two it found only a barrier 0.3 or 0.5 eV (5 or 48%) higher. Of eight with a partial or stray path, it lowered one by 1.05 eV (75% of those barriers' mean). Of 11 with no barrier, it gave a saddle in one. ", "Energies are electronic ones, extrapolated to no smearing, with no zero-point, thermal or entropy terms and no spin–orbit coupling. They hold for this slab and coverage, and the slab's size wasn't varied for this case.", "A lower adsorbed form may still lie nearby. "], "reacting_bonds": {"mechanism_searched": "The reacting Ge atom gains OH, and the Ge atom from which it parts gains H. The proton goes by way of NH₃, which takes it and gives up one of its own.", "site_and_mechanism": "by a relay", "bonds_to_form": ["Ge46–O74", "N77–H75", "Ge40–H78"], "bonds_to_break": ["O74–H75", "N77–H78", "Ge46–Ge40"]}, "outcome": "One saddle was found on the path.", "values": [{"quantity": "barrier", "definition": "The energy of the saddle less that of the path's start.", "eV": {"r²SCAN+rVV10": 2.44, "HSE06-D3(BJ)": 2.68, "rev-vdW-DF2": 2.4, "RPBE": 2.99, "ωB97M-V on a cluster": 2.71}, "agreement": "The slab's 3 methods with dispersion span 0.28 eV, or 11% of r²SCAN+rVV10's value.", "zero_point_term_to_add_eV": {"r²SCAN+rVV10": -0.14}}, {"quantity": "saddle's energy from the gas", "definition": "The energy of the saddle less that of the reactants apart. It's negative where the saddle lies below the gas's level.", "eV": {"r²SCAN+rVV10": 1.52, "HSE06-D3(BJ)": 1.79, "rev-vdW-DF2": 1.53, "RPBE": 2.64, "ωB97M-V on a cluster": 1.89}, "agreement": "The slab's 3 methods with dispersion agree on the sign, and span 0.27 eV, or 18% of r²SCAN+rVV10's value. RPBE, without dispersion, has the same sign as r²SCAN+rVV10.", "zero_point_term_to_add_eV": {"r²SCAN+rVV10": 0.03}}, {"quantity": "reverse barrier", "definition": "The energy of the saddle less that of the path's end.", "eV": {"r²SCAN+rVV10": 1.07, "HSE06-D3(BJ)": 1.17, "rev-vdW-DF2": 0.99, "RPBE": 1.37, "ωB97M-V on a cluster": 1.35}, "agreement": "The slab's 3 methods with dispersion span 0.18 eV, or 17% of r²SCAN+rVV10's value.", "zero_point_term_to_add_eV": {"r²SCAN+rVV10": 0.0}}, {"quantity": "adsorption energy", "definition": "The energy of the path's start less that of the reactants apart. It's negative where the gas binds, before it reacts. Only places near the reacting sites were searched.", "eV": {"r²SCAN+rVV10": -0.92, "HSE06-D3(BJ)": -0.89, "rev-vdW-DF2": -0.87, "RPBE": -0.35, "ωB97M-V on a cluster": -0.82}, "agreement": "The slab's 3 methods with dispersion agree on the sign, and span 0.05 eV, or 5% of r²SCAN+rVV10's value. RPBE, without dispersion, has the same sign as r²SCAN+rVV10.", "zero_point_term_to_add_eV": {"r²SCAN+rVV10": 0.17}}, {"quantity": "reaction energy", "definition": "The energy of the products apart less that of the reactants apart. It's negative where the step releases energy. The surface after was relaxed from this path's end, and may not be in its lowest form.", "eV": {"r²SCAN+rVV10": 0.67, "HSE06-D3(BJ)": 0.85, "rev-vdW-DF2": 0.75, "RPBE": 1.25, "ωB97M-V on a cluster": 0.77}, "agreement": "The slab's 3 methods with dispersion agree on the sign, and span 0.18 eV, or 27% of r²SCAN+rVV10's value. RPBE, without dispersion, has the same sign as r²SCAN+rVV10.", "zero_point_term_to_add_eV": {"r²SCAN+rVV10": -0.03}}, {"quantity": "reaction energy to the lowest product found", "definition": "The same equation's energy, to the lowest product of a separate search over sites and conformers, which a learned potential proposed and DFT relaxed. No path to that product was calculated. This case's series take this value. Its route or site: by a relay. In it Ge39 is bonded to H78, Ge30, Ge54 and Ge48; Ge46 is bonded to O74, O72, Ge40 and Ge37; O74 is bonded to H76 and Ge46; H78 is bonded to Ge39.", "eV": {"r²SCAN+rVV10": 0.6, "HSE06-D3(BJ)": 0.77, "rev-vdW-DF2": 0.68, "RPBE": 1.17}, "agreement": "The slab's 3 methods with dispersion agree on the sign, and span 0.17 eV, or 28% of r²SCAN+rVV10's value. RPBE, without dispersion, has the same sign as r²SCAN+rVV10."}, {"quantity": "reaction energy before anything leaves", "definition": "The energy of the path's end less that of the reactants apart.", "eV": {"r²SCAN+rVV10": 0.45, "HSE06-D3(BJ)": 0.62, "rev-vdW-DF2": 0.54, "RPBE": 1.27, "ωB97M-V on a cluster": 0.54}, "agreement": "The slab's 3 methods with dispersion agree on the sign, and span 0.17 eV, or 38% of r²SCAN+rVV10's value. RPBE, without dispersion, has the same sign as r²SCAN+rVV10.", "zero_point_term_to_add_eV": {"r²SCAN+rVV10": 0.04}}, {"quantity": "desorption energy of what leaves", "definition": "The energy of the products apart less that of the path's end. It includes the surface's relaxation afterwards, and no barrier to it was searched for.", "eV": {"r²SCAN+rVV10": 0.22, "HSE06-D3(BJ)": 0.22, "rev-vdW-DF2": 0.21, "RPBE": -0.02, "ωB97M-V on a cluster": 0.23}, "agreement": "The slab's 3 methods with dispersion agree on the sign, and span 0.01 eV, or 5% of r²SCAN+rVV10's value.", "zero_point_term_to_add_eV": {"r²SCAN+rVV10": -0.06}}], "rate_constants": {"about": "log₁₀ of rates in s⁻¹ over one saddle at one site, by harmonic transition-state theory. Each takes its method's energies, and r²SCAN+rVV10's quantum vibrations of the atoms that the zero-point terms cover, with those under 50 cm⁻¹ raised to that. The spread is that of the methods with dispersion. It isn't the whole error, since tunnelling, other paths, anharmonic motion and the other atoms' entropy are left out. None is given where a barrier is too low for the theory, or from a molecule that the method binds by under 3kT. They haven't been checked against measurements, and aren't rates of growth or etching.", "tables": [{"of": "From the path's start over the saddle. The molecule can desorb instead, so this doesn't rank gases by how readily they react.", "rates": [{"celsius": 25, "log10_per_second": {"r²SCAN+rVV10": -27.5, "HSE06-D3(BJ)": -31.5, "rev-vdW-DF2": -26.8, "RPBE": -36.8, "ωB97M-V on a cluster": -32.0}, "spread_in_decades": 5.2}, {"celsius": 250, "log10_per_second": {"r²SCAN+rVV10": -10.9, "HSE06-D3(BJ)": -13.2, "rev-vdW-DF2": -10.5, "RPBE": -16.2, "ωB97M-V on a cluster": -13.5}, "spread_in_decades": 3.0}, {"celsius": 600, "log10_per_second": {"r²SCAN+rVV10": -2.0, "HSE06-D3(BJ)": -3.4, "rev-vdW-DF2": -1.7, "RPBE": null, "ωB97M-V on a cluster": -3.5}, "spread_in_decades": 1.8}]}, {"of": "Backwards from the path's end over the saddle. The molecule can desorb instead, so this doesn't rank gases by how readily they react.", "rates": [{"celsius": 25, "log10_per_second": {"r²SCAN+rVV10": -6.4, "HSE06-D3(BJ)": -8.0, "rev-vdW-DF2": -5.1, "RPBE": null, "ωB97M-V on a cluster": -11.1}, "spread_in_decades": 6.0}, {"celsius": 250, "log10_per_second": {"r²SCAN+rVV10": 1.2, "HSE06-D3(BJ)": 0.2, "rev-vdW-DF2": 1.9, "RPBE": null, "ωB97M-V on a cluster": -1.5}, "spread_in_decades": 3.4}]}]}, "states": {"about": "All of these are r²SCAN+rVV10's, unless a key names another method. An atom's number is its place in the cell, and a bonded neighbour is any atom within about 1.3 times the sum of the covalent radii, which at a saddle can be a mere contact. Energies count from the surface before the step, with any arriving gas far away. An imaginary wavenumber is from DFT's curvature along a direction that the optimiser's model gave, so its size is roughly a lower limit. Stiff vibrations are the harmonic ones above 1300 cm⁻¹, of the atoms around the reacting bonds alone. A slab's gap and edges are those of the whole thin slab at its k-points, surface states and underside included, so they aren't the material's own. Those points omit Γ, so they can overstate even the slab's gap, and serve only to compare states. Where a molecule has no bound empty level, its LUMO is a state of its box. The dipole is the whole cell's, and is positive where its positive end is on top. Bader's charges are left out where their basins were doubtful, and on a slab with covalent bonds between like atoms, where their signs can mislead. Hirshfeld's are on another scale, and are usually several times smaller. ", "in_order": [{"state": "the surface before the step", "is": "a minimum", "lengths_Å": {"Ge46–Ge40": 2.44}, "stiff_vibrations_per_cm": [2051, 2070, 3785], "bonded_neighbours_Å": {"Ge40": "Ge50 2.44, Ge49 2.44, Ge31 2.44, Ge46 2.44", "Ge46": "O72 1.81, Ge39 2.43, Ge40 2.44, Ge37 2.45"}, "hirshfeld_charges_e": {"Ge40": -0.01, "Ge46": 0.16}, "gap_eV": {"r²SCAN+rVV10": 1.48, "HSE06-D3(BJ)": 1.82}, "band_edges_from_the_vacuum_eV": {"r²SCAN+rVV10": {"highest_filled": -4.75, "lowest_empty": -3.27}, "HSE06-D3(BJ)": {"highest_filled": -4.94, "lowest_empty": -3.12}}, "dipole_e_Å": -0.05}, {"state": "the first arriving gas", "is": "a molecule of H₂O", "lengths_Å": {"O74–H75": 0.96}, "stiff_vibrations_per_cm": [1629, 3778, 3882], "bonded_neighbours_Å": {"O74": "H75 0.96, H76 0.96", "H75": "O74 0.96"}, "hirshfeld_charges_e": {"O74": -0.31, "H75": 0.15}, "homo_lumo_gap_eV": {"r²SCAN+rVV10": 7.19, "HSE06-D3(BJ)": 7.95}}, {"state": "the second arriving gas", "is": "a molecule of NH₃", "lengths_Å": {"N77–H78": 1.01}, "stiff_vibrations_per_cm": [1663, 1665, 3449, 3570, 3574], "bonded_neighbours_Å": {"N77": "H79 1.01, H78 1.01, H80 1.01", "H78": "N77 1.01"}, "hirshfeld_charges_e": {"N77": -0.3, "H78": 0.1}, "homo_lumo_gap_eV": {"r²SCAN+rVV10": 6.21, "HSE06-D3(BJ)": 6.75}}, {"state": "the path's start", "is": "a minimum", "energy_eV": -0.92, "lengths_Å": {"Ge46–O74": 3.84, "N77–H75": 1.79, "Ge40–H78": 4.22, "O74–H75": 0.99, "N77–H78": 1.01, "Ge46–Ge40": 2.45}, "bonded_neighbours_Å": {"Ge40": "Ge50 2.44, Ge49 2.44, Ge31 2.45, Ge46 2.45", "Ge46": "O72 1.79, Ge37 2.43, Ge40 2.45, Ge39 2.45", "O74": "H76 0.96, H75 0.99", "H75": "O74 0.99", "N77": "H78 1.01, H80 1.01, H79 1.02", "H78": "N77 1.01"}, "hirshfeld_charges_e": {"Ge40": -0.01, "Ge46": 0.16, "O74": -0.27, "H75": 0.1, "N77": -0.23, "H78": 0.11}, "gap_eV": {"r²SCAN+rVV10": 1.48, "HSE06-D3(BJ)": 1.81}, "dipole_e_Å": 0.03}, {"state": "the saddle", "is": "a saddle", "energy_eV": 1.52, "lengths_Å": {"Ge46–O74": 1.85, "N77–H75": 1.02, "Ge40–H78": 1.75, "O74–H75": 2.11, "N77–H78": 1.58, "Ge46–Ge40": 3.07}, "angles_deg": {"H75–O74–Ge46": 87, "Ge40–Ge46–O74": 82, "O74–H75–N77": 117, "H78–N77–H75": 104, "N77–H78–Ge40": 154, "Ge46–Ge40–H78": 46}, "imaginary_wavenumber_per_cm": 928, "bonded_neighbours_Å": {"Ge40": "H78 1.75, Ge50 2.43, Ge49 2.45, Ge31 2.49", "Ge46": "O72 1.83, O74 1.85, Ge39 2.40, Ge37 2.53", "O74": "H76 0.97, Ge46 1.85", "H75": "N77 1.02", "N77": "H80 1.01, H79 1.02, H75 1.02", "H78": "Ge40 1.75"}, "hirshfeld_charges_e": {"Ge40": -0.01, "Ge46": 0.27, "O74": -0.31, "H75": 0.11, "N77": -0.16, "H78": 0.0}, "gap_eV": {"r²SCAN+rVV10": 1.43, "HSE06-D3(BJ)": 1.77}, "dipole_e_Å": 0.2}, {"state": "the path's end", "is": "a minimum", "energy_eV": 0.45, "lengths_Å": {"Ge46–O74": 1.8, "N77–H75": 1.01, "Ge40–H78": 1.54, "O74–H75": 3.45, "N77–H78": 5.1, "Ge46–Ge40": 3.52}, "bonded_neighbours_Å": {"Ge40": "H78 1.54, Ge31 2.39, Ge50 2.41, Ge49 2.42", "Ge46": "O74 1.80, O72 1.81, Ge39 2.47, Ge37 2.47", "O74": "H76 0.96, Ge46 1.80", "H75": "N77 1.01", "N77": "H79 1.01, H75 1.01, H80 1.02", "H78": "Ge40 1.54"}, "hirshfeld_charges_e": {"Ge40": 0.04, "Ge46": 0.3, "O74": -0.29, "H75": 0.09, "N77": -0.28, "H78": -0.09}, "gap_eV": {"r²SCAN+rVV10": 1.55, "HSE06-D3(BJ)": 1.88}, "dipole_e_Å": 0.03}, {"state": "the surface after the step", "is": "a minimum", "lengths_Å": {"Ge46–O74": 1.79, "Ge40–H78": 1.54, "Ge46–Ge40": 3.51}, "stiff_vibrations_per_cm": [2034, 2058, 2067, 3768, 3784], "bonded_neighbours_Å": {"Ge40": "H78 1.54, Ge31 2.39, Ge49 2.42, Ge50 2.42", "Ge46": "O74 1.79, O72 1.81, Ge39 2.47, Ge37 2.47", "O74": "H76 0.96, Ge46 1.79", "H78": "Ge40 1.54"}, "hirshfeld_charges_e": {"Ge40": 0.04, "Ge46": 0.3, "O74": -0.31, "H78": -0.09}, "gap_eV": {"r²SCAN+rVV10": 1.55, "HSE06-D3(BJ)": 1.88}, "band_edges_from_the_vacuum_eV": {"r²SCAN+rVV10": {"highest_filled": -4.85, "lowest_empty": -3.31}, "HSE06-D3(BJ)": {"highest_filled": -5.04, "lowest_empty": -3.16}}, "dipole_e_Å": -0.1}, {"state": "the leaving gas", "is": "a molecule of NH₃", "lengths_Å": {"N77–H75": 1.01}, "stiff_vibrations_per_cm": [1664, 1666, 3452, 3573, 3576], "bonded_neighbours_Å": {"H75": "N77 1.01", "N77": "H80 1.01, H75 1.01, H79 1.01"}, "hirshfeld_charges_e": {"H75": 0.1, "N77": -0.3}, "homo_lumo_gap_eV": {"r²SCAN+rVV10": 6.21, "HSE06-D3(BJ)": 6.75}}]}, "structures": {"about": "Positions in Å of the reacting groups and the atoms that hold them, with the vacuum along +z. The minima and saddles are r²SCAN+rVV10's. The slab is periodic in its plane, so two bonded atoms may be printed a cell apart.", "the path's start": "Ge31 6.01 8.08 11.62; Ge37 1.99 8.09 14.05; Ge39 4.00 4.61 14.07; Ge40 6.00 8.08 14.06; Ge46 3.99 6.94 14.84; Ge49 8.01 6.93 14.84; Ge50 6.01 10.40 14.83; O72 3.87 7.03 16.62; O74 5.78 5.66 17.99; H75 6.10 6.57 18.26; H76 6.53 5.21 17.60; N77 5.99 8.34 18.52; H78 6.68 8.97 18.14; H79 5.14 8.44 17.97; H80 5.79 8.65 19.47", "the saddle": "Ge31 5.95 8.09 11.70; Ge37 2.04 8.04 14.16; Ge39 4.03 4.48 13.98; Ge40 5.93 8.16 14.19; Ge46 3.64 6.44 15.30; Ge49 7.98 6.98 14.83; Ge50 6.14 10.52 14.74; O72 2.31 6.12 16.51; O74 4.84 6.19 16.68; H75 4.14 8.02 17.46; H76 5.75 6.19 16.38; N77 4.38 8.87 16.96; H78 4.82 8.34 15.53; H79 3.64 9.55 17.00; H80 5.23 9.26 17.36", "the path's end": "Ge31 6.05 8.11 11.48; Ge37 1.92 8.08 14.19; Ge39 3.94 4.54 14.15; Ge40 6.10 8.14 13.87; Ge46 3.39 6.56 15.45; Ge49 7.96 6.91 14.79; Ge50 5.95 10.36 14.80; O72 2.19 5.95 16.67; O74 4.56 7.09 16.72; H75 1.58 7.94 18.24; H76 5.44 7.28 16.38; N77 2.28 8.67 18.38; H78 4.79 7.37 14.13; H79 2.28 8.91 19.36; H80 3.18 8.25 18.16"}, "run_times": ["relaxations with the learned potential PET-MAD and D3(BJ) (73 atoms): 31 s on 8 vCPUs (Intel Xeon).", "search for the step's paths with the learned potential PET-MAD and D3(BJ), 2 runs (80 atoms): 8,085 to 8,316 s each on 16 vCPUs (AMD EPYC).", "starts for a second search with the learned potential PET-MAD and D3(BJ), 2 runs (80 atoms): 213 to 247 s each on 8 vCPUs (AMD EPYC).", "searches for saddles and their ends with a learned potential, and not DFT, 2 runs (80 atoms): 49 to 189 s each on one shared H100.", "search for the lowest product with the learned potential PET-MAD and D3(BJ), 2 runs (76 to 80 atoms): 190 to 354 s each on 16 vCPUs (AMD EPYC, Intel Xeon).", "first guesses at the step's saddles with the learned potential PET-MAD and D3(BJ) (76 atoms): 210 s on 16 vCPUs (AMD EPYC).", "relaxations with a learned potential, and not DFT (76 atoms): 56 s on one shared H100.", "checks of the proposed structures with the learned potential PET-MAD and D3(BJ) (76 atoms): 13 s on 8 vCPUs (Intel Xeon).", "search for adsorbed complexes with the learned potential PET-MAD and D3(BJ), 2 runs (80 atoms): 350 to 814 s each on 16 vCPUs (AMD EPYC, Intel Xeon).", "single points of a molecule or a capped cluster in HSE06-D3(BJ), ωB97M-V, r²SCAN+rVV10, in a triple-zeta basis, in PySCF, 5 runs (24 to 31 atoms): 219 to 373 s each on 16 vCPUs (AMD EPYC, Intel Xeon).", "single points of a molecule or a capped cluster in HSE06-D3(BJ), ωB97M-V, r²SCAN+rVV10, in a triple-zeta basis, in PySCF, 3 runs (3 to 4 atoms): 9 to 16 s each on 8 vCPUs (AMD EPYC)."]}